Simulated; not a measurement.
{"formula": "SrZn(SeO3)2", "space_group": "P2_1/c", "property": "electric field gradients and quadrupole couplings", "method": {"name": "r²SCAN", "program": "dft", "known_error": "In our tests on 74 crystals, 83 quadrupole couplings of various elements lay typically 10% from the measured ones, and within 25% four times in five, though small ones can be far off."}, "notes": ["The gradients are for atoms at rest. Vzz is the tensor's principal value of largest size. A coupling is the size of eQVzz/h, for the isotope's tabulated quadrupole moment Q (Stone, IAEA, INDC(NDS)-0833, 2021). A site's number counts its element's sites in the structure's order.", "The remaining notes are on the crystal's structure and ground state.", "The gap in r²SCAN is typically 20 to 30% too narrow, by our tests."], "caution": "Some of these results are doubtful; see the notes after them.", "values": {"sites": {"Sr": {"Vzz_1e21_V_per_m2": -2.8, "asymmetry": 0.37, "isotope": "87Sr", "quadrupole_coupling_size_MHz": 20.6, "highest_NQR_line_MHz": 3.4}, "Zn": {"Vzz_1e21_V_per_m2": -4.21, "asymmetry": 0.94, "Vzz_axis": "at 13° to its shortest bond (to O)", "isotope": "67Zn", "quadrupole_coupling_size_MHz": 12.4, "highest_NQR_line_MHz": 3.32}, "Se1": {"Vzz_1e21_V_per_m2": -35.3, "asymmetry": 0.16}, "Se2": {"Vzz_1e21_V_per_m2": -35.8, "asymmetry": 0.08}, "O1": {"Vzz_1e21_V_per_m2": 13.2, "asymmetry": 0.32, "isotope": "17O", "quadrupole_coupling_size_MHz": 8.15, "highest_NQR_line_MHz": 2.4}, "O2": {"Vzz_1e21_V_per_m2": 13.5, "asymmetry": 0.34, "isotope": "17O", "quadrupole_coupling_size_MHz": 8.36, "highest_NQR_line_MHz": 2.46}, "O3": {"Vzz_1e21_V_per_m2": 13.6, "asymmetry": 0.18, "isotope": "17O", "quadrupole_coupling_size_MHz": 8.39, "highest_NQR_line_MHz": 2.5}, "O4": {"Vzz_1e21_V_per_m2": 13.4, "asymmetry": 0.33, "isotope": "17O", "quadrupole_coupling_size_MHz": 8.31, "highest_NQR_line_MHz": 2.44}, "O5": {"Vzz_1e21_V_per_m2": 13.8, "asymmetry": 0.05, "isotope": "17O", "quadrupole_coupling_size_MHz": 8.51, "highest_NQR_line_MHz": 2.55}, "O6": {"Vzz_1e21_V_per_m2": 13.3, "asymmetry": 0.29, "isotope": "17O", "quadrupole_coupling_size_MHz": 8.25, "highest_NQR_line_MHz": 2.43}}}, "structure": {"cell": {"a": 4.511, "b": 14.936, "c": 10.025, "beta": 111.47}, "sites": [["Sr", "4e", 0.215, 0.1172, 0.4562], ["Zn", "4e", 0.0065, 0.1495, 0.7716], ["Se", "4e", 0.1295, 0.6949, 0.4394], ["Se", "4e", 0.4718, 0.504, 0.7221], ["O", "4e", 0.0828, 0.2113, 0.9506], ["O", "4e", 0.1006, 0.5186, 0.727], ["O", "4e", 0.1589, 0.1839, 0.2211], ["O", "4e", 0.2246, 0.6938, 0.9263], ["O", "4e", 0.3326, 0.5363, 0.1099], ["O", "4e", 0.4192, 0.115, 0.752]], "relaxed_in": "r²SCAN", "starting_structure": "a measured one from the Crystallography Open Database"}, "ground_state": {"method": "r²SCAN", "program": "dft", "energy_above_hull_meV_per_atom": 0, "magnetic_order": "none"}, "notes_on_the_results": {"notes": ["Where the asymmetry is near 1, Vzz's sign and axis say little."]}, "run_times": {"this_property": ["r²SCAN single point with electric field gradients (40 atoms, 64 k-points): 27 s on 16 vCPUs (AMD EPYC)."]}}